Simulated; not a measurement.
{"series": "added HF (1/9 for each (1×1) cell), on H-ended (111) faces of the class: group IV", "what_changes": "the material, and with it the slab's cell and thickness", "about": "These values are gathered from the members' own records, and the series may have further members that aren't given here. A pair of members is compared in the methods that have both. The methods disagree on it if two put it in opposite orders, each by more than any stated margin, and it's otherwise too close to tell if one is within that margin. Signs are counted likewise. A percentage is null where the mean size is within the margin. Agreement between methods doesn't show that they're right.", "quantities": [{"quantity": "the mean energy of HF(g) → HF(surface, split or whole), in eV", "methods_and_checks": ["r²SCAN+rVV10, on the lowest structures that a search on learned potentials and DFT's relaxations found. A mean or a change counts from the starting surface. RPBE, rev-vdW-DF2 and HSE06 are single points on the r²SCAN+rVV10 structures and lattice, and of those only rev-vdW-DF2 has dispersion. The cell keeps the untreated lattice, so a modified layer can be strained. Energies have no zero-point, thermal or spin–orbit terms, and none is a barrier. Against measurements, r²SCAN+rVV10 overbound atoms on metals by a mean 12% of their bonds (28% for halogens), where RPBE erred by 5%, and its shifts of levels were off by 38%. Both missed our marks. No binding energy was checked on a semiconductor."], "members": [{"member": "Ge(111), with one H on each top Ge atom, at 0.8 per nm²", "note": "Back bonds broken in the cell: 1. Added atoms that lie beneath a neighbour: 0. Atoms other than H, N, O, S and halogens that lie over 1.2 Å from the starting places that they best match: 1 Ge (up to 1.4 Å). Still whole: 0 of the 1 HF. A whole HF that only dispersion holds didn't count, and would probably be lower.", "r²SCAN+rVV10": 0.26, "RPBE": 0.46, "rev-vdW-DF2": 0.27, "HSE06": 0.48}, {"member": "Si(111), with one H on each top Si atom, at 0.9 per nm²", "note": "Back bonds broken in the cell: 1. Added atoms that lie beneath a neighbour: 0. Atoms other than H, N, O, S and halogens that lie over 1.2 Å from the starting places that they best match: 1 Si (up to 1.4 Å). Still whole: 0 of the 1 HF.", "r²SCAN+rVV10": -0.48, "RPBE": -0.18, "rev-vdW-DF2": -0.44, "HSE06": -0.25}], "agreement": {"margin": 0.03, "all methods": {"on_each_member's_sign": {"agree": 2, "disagree": 0}, "on_each_pair's_order": {"agree": 1, "disagree": 0}}, "RPBE against r²SCAN+rVV10": {"on_each_member's_sign": {"agree": 2, "disagree": 0}, "on_each_pair's_order": {"agree": 1, "disagree": 0}, "mean_difference": 0.25, "mean_absolute_difference_as_percent_of_the_mean_size": 67.6, "mean_absolute_difference_in_changes_between_members_as_percent_of_their_mean_size": 13.5}, "rev-vdW-DF2 against r²SCAN+rVV10": {"on_each_member's_sign": {"agree": 2, "disagree": 0}, "on_each_pair's_order": {"agree": 1, "disagree": 0}, "mean_difference": 0.025, "mean_absolute_difference_as_percent_of_the_mean_size": 6.8, "mean_absolute_difference_in_changes_between_members_as_percent_of_their_mean_size": 4.1}, "HSE06 against r²SCAN+rVV10": {"on_each_member's_sign": {"agree": 2, "disagree": 0}, "on_each_pair's_order": {"agree": 1, "disagree": 0}, "mean_difference": 0.225, "mean_absolute_difference_as_percent_of_the_mean_size": 60.8, "mean_absolute_difference_in_changes_between_members_as_percent_of_their_mean_size": 1.4}}}, {"quantity": "the rise of the vacuum level over the slab's inside, in eV", "methods_and_checks": ["r²SCAN+rVV10, on the lowest structures that a search on learned potentials and DFT's relaxations found. A mean or a change counts from the starting surface. RPBE, rev-vdW-DF2 and HSE06 are single points on the r²SCAN+rVV10 structures and lattice, and of those only rev-vdW-DF2 has dispersion. The cell keeps the untreated lattice, so a modified layer can be strained. Energies have no zero-point, thermal or spin–orbit terms, and none is a barrier. Against measurements, r²SCAN+rVV10 overbound atoms on metals by a mean 12% of their bonds (28% for halogens), where RPBE erred by 5%, and its shifts of levels were off by 38%. Both missed our marks. No binding energy was checked on a semiconductor. A rebuilt layer's shift of levels depends on the structure that its search ended in, which all the methods share. In 76 such layers a second search moved it by a mean 22% (0.24 eV) in r²SCAN+rVV10, and by up to 2 eV, with a change of sign. It moved 78 plain overlayers' shifts by a mean 4%, and seven of those by 0.05 to 0.5 eV."], "members": [{"member": "Ge(111), with one H on each top Ge atom, at 0.8 per nm²", "RPBE": 0.48, "rev-vdW-DF2": 0.48, "HSE06": 0.52}, {"member": "Si(111), with one H on each top Si atom, at 0.9 per nm²", "r²SCAN+rVV10": 0.39, "RPBE": 0.37, "rev-vdW-DF2": 0.38, "HSE06": 0.41}]}]}